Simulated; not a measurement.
{"formula": "Ba2SiO4", "space_group": "Pnma", "property": "relaxed structure and formation energy", "method": {"name": "r²SCAN", "program": "dft", "known_error": "On oxides and halides in our tests, it missed measured formation enthalpies by 0.07 eV per atom and volumes by 1% on average. Its competing phases and elements may have used any of our builds. Put on one zero, their energies agreed within 0.13 meV per atom in nine of ten, but about one magnetic run in fifty ended in another state."}, "notes": ["The hull is built from a list of measured and predicted phases of these elements, in the same method. Most of those were relaxed by a learned potential and then loosely by DFT, which in a few left the potential's cell as it was.", "A label such as Ba1 counts that element's sites, in the structure's order.", "A crystal with this formula and space group has been made, but this one began from another, predicted structure, and needn't have the same arrangement of atoms.", "The formation energy is relative to bcc Ba, diamond Si and O₂ molecules.", "The gap in r²SCAN is typically 20 to 30% too narrow, by our tests."], "caution": "Some of these results are doubtful; see the notes after them.", "structure": {"cell": {"a": 12.387, "b": 7.808, "c": 5.415}, "sites": [["Ba", "4a", 0, 0, 0], ["Ba", "4c", 0.2145, 0.25, 0.4833], ["Si", "4c", 0.3985, 0.25, 0.9365], ["O", "4c", 0.022, 0.25, 0.6811], ["O", "4c", 0.4059, 0.25, 0.2378], ["O", "8d", 0.1639, 0.5799, 0.3259]], "relaxed_in": "r²SCAN", "before_relaxation": {"source": "a guess, made by putting other elements into a known structure and scaling its cell", "space_group": "Pnma", "cell": {"a": 12.598, "b": 7.607, "c": 5.703}, "sites": [["Ba", "4a", 0, 0, 0], ["Ba", "4c", 0.2191, 0.25, 0.4901], ["Si", "4c", 0.4034, 0.25, 0.9275], ["O", "4c", 0.0384, 0.25, 0.7026], ["O", "4c", 0.4063, 0.25, 0.2457], ["O", "8d", 0.1624, 0.5575, 0.2985]]}}, "values": {"formation_energy_eV_per_atom": -3.159, "energy_above_hull_meV_per_atom": 104, "cohesive_energy_eV_per_atom": 6.03, "band_gap_eV": 3.53, "gap_is_direct": true, "least_direct_gap_eV": 3.53, "density_g_per_cm3": 4.65, "volume_Å3_per_atom": 18.7, "magnetic_order": "none", "dimensions_of_bonding": 3, "is_polar": false, "nearest_neighbours_Å": {"Si–O": 1.63, "Ba–O": 2.61}, "neighbours": {"Ba1": "6 O (2 at 2.62, 2 at 2.68 and 2 at 2.76 Å)", "Ba2": "6 O at 2.61 to 2.78 Å", "Si": "4 O (1 at 1.63, 2 at 1.65 and 1 at 1.66 Å) [SiO₄ tetrahedron]", "O1": "1 Si at 1.66 Å and 3 Ba (1 at 2.61 and 2 at 2.62 Å)", "O2": "1 Si at 1.63 Å and 3 Ba (2 at 2.68 and 1 at 2.72 Å)", "O3": "1 Si at 1.65 Å and 3 Ba (1 at 2.73, 1 at 2.76 and 1 at 2.78 Å)"}, "shortest_distances_of_other_pairs_Å": {"Ba–Si": 3.31, "Ba–Ba": 3.9}, "lowest_mixture_of_other_formulas": [{"formula": "Ba3SiO5", "space_group": "I4/mcm", "share_of_atoms": 0.643, "formation_energy_eV_per_atom": -3.157, "structure_is_from": "the Materials Project"}, {"formula": "BaSiO3", "space_group": "C2/c", "share_of_atoms": 0.357, "formation_energy_eV_per_atom": -3.243, "structure_is_from": "the Materials Project"}], "energy_above_that_mixture_meV_per_atom": 28}, "measured": ["Measured: density 5.4 g/cm³.", "Measured: density 5.48 g/cm³ (Eu2+-activated phosphor).", "Measured: formation enthalpy -2287.8 kJ/mol, or -3.3874 eV/atom (298 K).", "Measured: formation enthalpy -544.8 kcal/mol, or -3.375 eV/atom.", "Measured: formation enthalpy -2297 kJ/mol (298 K, calorimetry).", "Measured: volume 15.84 Å³/atom (diffraction)."], "notes_on_the_results": {"notes": ["DFT reaches this structure both by itself and after a learned potential has taken the relaxation's first steps. Its relaxation looked for no distortion of lower symmetry, except any that an order of spins or orbitals brings. A separate calculation of its harmonic phonons, in the same method, gave an imaginary mode. That may mean that the crystal would distort at 0 K. These values are for the structure as given.", "Through its 6 O, Ba1 shares edges with 4 Ba and 2 Si, and corners with 4 Ba (Ba–O–Ba 99 to 111°) and 2 Si. Through its 6 O, Ba2 shares edges with 2 Ba and 1 Si, and corners with 8 Ba (Ba–O–Ba 99 to 122°) and 4 Si. Through its 4 O, Si shares edges with 3 Ba, and corners with 6 Ba.", "The crystal lies 104 meV per atom above another structure of this formula, one from the Materials Project in space group Pnma too but with its atoms arranged differently. That structure has a formation energy of −3.263 eV per atom and 16.0 Å³ per atom, and is listed with 28 atoms in its primitive cell. On its own mesh of k-points, that structure's gap is 5.4 eV in r²SCAN.", "No moments survive from a start with parallel spins.", "The band gap is direct, at Γ."]}, "run_times": {"relaxation_and_ground_state": ["The learned potential PET-MAD, first guess at the structure, which DFT may not use (28 atoms): 14 s on 4 vCPUs (Intel Xeon).", "r²SCAN single point, 2 runs (28 atoms, spin-polarised): 28 s (24 k-points) and 34 s (16 k-points) on 4 vCPUs (AMD EPYC).", "r²SCAN single point (28 atoms, 105 k-points): 12 s on 16 vCPUs (AMD EPYC).", "r²SCAN relaxation, 2 runs (28 atoms): 12 s (12 k-points, 6 steps) and 14 s (24 k-points, 5 steps) on 16 vCPUs (AMD EPYC).", "r²SCAN single point with band energies (28 atoms, 24 k-points, bands at 58 k-points): 15 s on 16 vCPUs (AMD EPYC).", "r²SCAN single point with band energies (28 atoms, 24 k-points, bands at 4 k-points): 18 s on 4 vCPUs (AMD EPYC).", "Together these used 20 vCPU-minutes."]}}